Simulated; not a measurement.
{"formula": "HfRh3", "space_group": "Pm-3m", "property": "surface energy and work function", "of": {"face": "(1 1 0)", "termination": "half a plane of Rh, with HfRh at 1.38 Å beneath it as cut"}, "method": {"name": "r²SCAN on a slab", "program": "dft", "known_error": "In our r²SCAN tests, work functions were 0.2 eV too low on average and up to 0.7 (37 faces of 16 crystals), and five elements' mean surface energies within 21% of measurement; compounds' are untested."}, "notes": ["The surface stress is rough: in our test on one face of a metal, it went from 0.8 to 1.9 N/m with the mesh and the thickness.", "The cut leaves half of one plane on each side, and a face that ends in a whole plane can have very different values.", "The cut breaks 27.7 Hf–Rh (2.77 Å) and 27.7 Rh–Rh (2.77 Å) bonds per nm², for the two new faces together.", "The slab is bare and stoichiometric. A learned potential (PET-OMat) chose its cut and starting positions, from which r²SCAN relaxed it. A reconstruction may have been missed, and no other thickness was tried.", "The values leave out spin–orbit coupling."], "values": {"surface_energy_J_per_m2": 2.54, "work_function_eV": 4.27, "tensile_surface_stress_averaged_over_directions_N_per_m": 1.9, "outer_atoms_move_out_from_slab_middle_A": {"Rh": -0.17}}, "structure": {"cell": {"a": 3.916}, "sites": [["Hf", "1a", 0, 0, 0], ["Rh", "3c", 0, 0.5, 0.5]], "relaxed_in": "r²SCAN", "starting_structure": "a measured one from the Crystallography Open Database", "slab": {"atoms": 48, "thickness_A": 16.6, "surface_cell": {"a": 5.54, "b": 7.83, "gamma": 90.0}}}, "ground_state": {"method": "r²SCAN", "program": "dft", "energy_above_hull_meV_per_atom": 0, "magnetic_order": "none"}, "notes_on_the_results": {"notes": ["Another cut of this face gives 2.51 J/m², as the mean of its two sides."]}, "run_times": {"this_property": ["The learned potential PET-OMat, first guess at the structure, which DFT may not use (4 atoms): 13 s on 4 vCPUs (AMD EPYC).", "The learned potential PET-OMat, screening and relaxations of candidate slabs, 3 runs (at most 112 atoms): from 30 s (1 face) to 79 s (8 faces) on 16 vCPUs (AMD EPYC), summing to 2.4 min.", "r²SCAN relaxation in a fixed cell, 4 runs (cell with vacuum): from 19 s (16 atoms, 100 k-points, 5 steps) to 86 s (48 atoms, 35 k-points, 6 steps) on 16 vCPUs (AMD EPYC), summing to 2.9 min.", "r²SCAN single point, 3 runs (cell with vacuum): from 26 s (28 atoms, 100 k-points) to 86 s (48 atoms, 70 k-points) on 16 vCPUs (AMD EPYC), summing to 2.8 min.", "r²SCAN single point, 5 runs: from 16 s (4 atoms, 3,332 k-points) to 47 s (16 atoms, 196 k-points, cell with vacuum) on 4 vCPUs (AMD EPYC), summing to 2.9 min.", "Together these used 2.4 vCPU-hours.", "These runs were for 4 cuts of its faces together."]}}